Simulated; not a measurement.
{"material": "Mg₀.₀₆₂₅Zn₀.₉₃₇₅O/Mg₀.₃₁₂₅Zn₀.₆₈₇₅O on GaN(0001)", "family": "junctions of wurtzite nitrides and oxides", "design": {"substrate": "GaN", "face": "0001", "first": "Mg0.0625Zn0.9375O", "second": "Mg0.3125Zn0.6875O"}, "junction": "Mg₀.₀₆₂₅Zn₀.₉₃₇₅O/Mg₀.₃₁₂₅Zn₀.₆₈₇₅O on GaN(0001)", "substrate": "GaN", "face": "0001", "method": "VASP. Each layer is strained to the substrate's lattice and relaxed in r²SCAN+rVV10. Its band edges are HSE06's, plus the shift that spin–orbit coupling gives the valence edge in r²SCAN. A superlattice of the two, relaxed in r²SCAN, lines them up. An alloy's conduction edge is the centre of its lowest unfolded valley.", "check_against_measurements": {"summary": "Against ten measured wurtzite junctions, all with GaN or ZnO as one side, changes in the barrier for holes were worse than predicting none. That comes from ScAlN on GaN, which missed a second-hand value (Jin et al., 2020, as quoted by Lonergan et al., 2026) by 0.79 eV. Our DFT code gives the same barrier within 0.01, and the cause is unchecked. Scandium was left out of these rules after that was seen. The other nine missed by 0.07 on average, where their measured barriers average only 0.11 and none is over 0.25, so they miss the bar too. Of four barriers for electrons, two came out at about half the measured value, and one at over twice it. Larger barriers are unchecked, and the gaps weren't scored.", "properties": {"barrier for electrons": {"bar": "missed, with only four measured junctions against the six needed, which were 0.18 eV off on barriers that average 0.33", "least_change_taken_as_resolved": "0.35 eV"}, "barrier for holes": {"bar": "missed, with an error in a change of 0.25 eV, or 0.09 without one junction with scandium, where predicting no change has 0.17 and the bar is half of that", "least_change_taken_as_resolved": "0.35 eV"}}, "failed": {"barrier for holes, counting one junction with scandium, which was then left out of the family": "an error in a change of 0.25 eV, against a bar of 0.09 and 0.17 for predicting no change"}}, "limits": "The atoms are at rest and the interfaces abrupt. Each layer is taken as coherent and uniform, whether or not it could be grown so. This method's gaps are mostly too small, by up to about 0.3 eV in cubic III–V compounds, 0.5 in cubic II–VI ones and 0.9 in ZnO, so it can close a narrow gap that is really open. On this polar face the layers' polarisation gives them fields. The barriers are the steps at the interfaces, without those. An alloy's small cell can split its top valence bands without any strain, which lifts its valence edge. The small cell also mixes the valleys, so the conduction edge can lie 0.3 eV above the cell's lowest level, and is then uncertain by about 0.1. The line-up is the mean over two cuts of the alloy's cell, of which the first is shown.", "definition": "A barrier is the step in energy that a carrier meets in passing from the first layer into the second, as the mean of the superlattice's two interfaces. For electrons it is the second layer's conduction edge less the first's, and for holes the first layer's valence edge less the second's.", "barriers_eV": {"HSE06": {"electrons": 0.337, "holes": 0.205}, "HSE06 with spin–orbit coupling": {"electrons": 0.337, "holes": 0.211}}, "alignment_as_calculated": "of type I, with both carriers in the first layer, though its smaller barrier is near enough to zero for the method's error to change the type", "fields_along_0001_in_the_superlattices_layers_MV_per_cm": [-0.9, 1.0], "first_layer": {"material": "Mg0.0625Zn0.9375O", "cell": "one special quasirandom structure of 32 atoms", "unstrained_a_by_Vegards_law_A": 3.229, "mean_strain_in_plane_percent": -1.46, "strain_along_growth_axis_percent": 1.38, "mean_tensile_stress_in_plane_GPa": -3.4, "mean_bond_lengths_A": {"Mg–O": 1.946, "Zn–O": 1.961}, "band_gap_eV": {"HSE06": 2.612, "HSE06 with spin–orbit coupling": 2.592}, "HSE06_valleys_above_conduction_edge_eV": {"Γ": [0.0], "U": [4.72, 4.72, 4.72], "M": [5.37, 5.37, 5.37], "K": [6.44]}, "r2SCAN_splitting_of_top_two_valence_bands_by_strain_and_the_cells_low_symmetry_eV": 0.03, "structure_before_relaxing": {"cell_A": [[6.364, 0.0, 0.0], [-3.182, 5.511, 0.0], [0.0, 0.0, 10.518]], "symbols": ["Mg", "O", "Zn", "O", "Zn", "O", "Zn", "O", "Zn", "O", "Zn", "O", "Zn", "O", "Zn", "O", "Zn", "O", "Zn", "O", "Zn", "O", "Zn", "O", "Zn", "O", "Zn", "O", "Zn", "O", "Zn", "O"], "positions_A": [[0.0, 1.837, 1.315], [0.0, 1.837, 3.287], [1.591, 0.919, 3.944], [1.591, 0.919, 0.657], [0.0, 1.837, 6.574], [0.0, 1.837, 8.546], [1.591, 0.919, 9.203], [1.591, 0.919, 5.916], [-1.591, 4.593, 1.315], [-1.591, 4.593, 3.287], [0.0, 3.674, 3.944], [0.0, 3.674, 0.657], [-1.591, 4.593, 6.574], [-1.591, 4.593, 8.546], [0.0, 3.674, 9.203], [0.0, 3.674, 5.916], [3.182, 1.837, 1.315], [3.182, 1.837, 3.287], [4.773, 0.919, 3.944], [4.773, 0.919, 0.657], [3.182, 1.837, 6.574], [3.182, 1.837, 8.546], [4.773, 0.919, 9.203], [4.773, 0.919, 5.916], [1.591, 4.593, 1.315], [1.591, 4.593, 3.287], [3.182, 3.674, 3.944], [3.182, 3.674, 0.657], [1.591, 4.593, 6.574], [1.591, 4.593, 8.546], [3.182, 3.674, 9.203], [3.182, 3.674, 5.916]]}, "structure_after_relaxing": {"cell_A": [[6.364, 0.0, 0.0], [-3.182, 5.511, 0.0], [0.0, 0.0, 10.57]], "symbols": ["Mg", "O", "Zn", "O", "Zn", "O", "Zn", "O", "Zn", "O", "Zn", "O", "Zn", "O", "Zn", "O", "Zn", "O", "Zn", "O", "Zn", "O", "Zn", "O", "Zn", "O", "Zn", "O", "Zn", "O", "Zn", "O"], "positions_A": [[-0.0, 1.837, 1.328], [-0.0, 1.837, 3.28], [1.587, 0.921, 3.977], [1.58, 0.925, 0.656], [0.0, 1.837, 6.625], [0.0, 1.837, 8.588], [1.595, 0.916, 9.264], [1.59, 0.919, 5.939], [-1.584, 4.597, 1.323], [-1.589, 4.594, 3.29], [0.0, 3.669, 3.977], [-0.0, 3.662, 0.656], [-1.592, 4.592, 6.615], [-1.591, 4.593, 8.579], [-0.0, 3.679, 9.264], [-0.0, 3.673, 5.939], [3.182, 1.829, 1.323], [3.182, 1.835, 3.29], [4.777, 0.921, 3.977], [4.784, 0.925, 0.656], [3.182, 1.838, 6.615], [3.182, 1.837, 8.579], [4.769, 0.916, 9.264], [4.774, 0.919, 5.939], [1.584, 4.597, 1.323], [1.589, 4.594, 3.29], [3.182, 3.674, 3.965], [3.182, 3.674, 0.652], [1.592, 4.592, 6.615], [1.591, 4.593, 8.579], [3.182, 3.674, 9.26], [3.182, 3.674, 5.931]]}}, "second_layer": {"material": "Mg0.3125Zn0.6875O", "cell": "one special quasirandom structure of 32 atoms", "unstrained_a_by_Vegards_law_A": 3.23, "mean_strain_in_plane_percent": -1.49, "strain_along_growth_axis_percent": 1.05, "mean_tensile_stress_in_plane_GPa": -4.2, "mean_bond_lengths_A": {"Mg–O": 1.946, "Zn–O": 1.962}, "band_gap_eV": {"HSE06": 3.155, "HSE06 with spin–orbit coupling": 3.141}, "HSE06_valleys_above_conduction_edge_eV": {"Γ": [0.0], "U": [4.47, 4.47, 4.47], "M": [5.21, 5.2, 5.2], "K": [5.91]}, "r2SCAN_splitting_of_top_two_valence_bands_by_strain_and_the_cells_low_symmetry_eV": 0.031, "structure_before_relaxing": {"cell_A": [[6.364, 0.0, 0.0], [-3.182, 5.511, 0.0], [0.0, 0.0, 10.512]], "symbols": ["Mg", "O", "Zn", "O", "Mg", "O", "Zn", "O", "Mg", "O", "Zn", "O", "Zn", "O", "Zn", "O", "Zn", "O", "Mg", "O", "Zn", "O", "Zn", "O", "Mg", "O", "Zn", "O", "Zn", "O", "Zn", "O"], "positions_A": [[0.0, 1.837, 1.314], [0.0, 1.837, 3.285], [1.591, 0.919, 3.942], [1.591, 0.919, 0.657], [0.0, 1.837, 6.57], [0.0, 1.837, 8.541], [1.591, 0.919, 9.198], [1.591, 0.919, 5.913], [-1.591, 4.593, 1.314], [-1.591, 4.593, 3.285], [0.0, 3.674, 3.942], [0.0, 3.674, 0.657], [-1.591, 4.593, 6.57], [-1.591, 4.593, 8.541], [0.0, 3.674, 9.198], [0.0, 3.674, 5.913], [3.182, 1.837, 1.314], [3.182, 1.837, 3.285], [4.773, 0.919, 3.942], [4.773, 0.919, 0.657], [3.182, 1.837, 6.57], [3.182, 1.837, 8.541], [4.773, 0.919, 9.198], [4.773, 0.919, 5.913], [1.591, 4.593, 1.314], [1.591, 4.593, 3.285], [3.182, 3.674, 3.942], [3.182, 3.674, 0.657], [1.591, 4.593, 6.57], [1.591, 4.593, 8.541], [3.182, 3.674, 9.198], [3.182, 3.674, 5.913]]}, "structure_after_relaxing": {"cell_A": [[6.364, 0.0, 0.0], [-3.182, 5.511, 0.0], [0.0, 0.0, 10.527]], "symbols": ["Mg", "O", "Zn", "O", "Mg", "O", "Zn", "O", "Mg", "O", "Zn", "O", "Zn", "O", "Zn", "O", "Zn", "O", "Mg", "O", "Zn", "O", "Zn", "O", "Mg", "O", "Zn", "O", "Zn", "O", "Zn", "O"], "positions_A": [[0.006, 1.848, 1.311], [-0.017, 1.83, 3.272], [1.585, 0.921, 3.951], [1.58, 0.912, 0.666], [0.0, 1.837, 6.589], [0.001, 1.837, 8.544], [1.592, 0.922, 9.231], [1.582, 0.925, 5.919], [-1.584, 4.588, 1.304], [-1.591, 4.591, 3.264], [0.006, 3.673, 3.955], [0.0, 3.674, 0.67], [-1.585, 4.596, 6.58], [-1.589, 4.593, 8.551], [-0.0, 3.669, 9.236], [0.004, 3.664, 5.922], [3.18, 1.838, 1.307], [3.186, 1.832, 3.283], [4.766, 0.914, 3.95], [4.788, 0.913, 0.675], [3.189, 1.827, 6.578], [3.184, 1.834, 8.547], [4.775, 0.924, 9.237], [4.789, 0.926, 5.904], [1.586, 4.585, 1.302], [1.587, 4.605, 3.261], [3.172, 3.677, 3.945], [3.184, 3.686, 0.663], [1.586, 4.604, 6.59], [1.591, 4.595, 8.558], [3.184, 3.669, 9.225], [3.18, 3.675, 5.915]]}}, "superlattice_before_relaxing": {"cell_A": [[6.364, 0.0, 0.0], [-3.182, 5.511, 0.0], [0.0, 0.0, 31.646]], "symbols": ["Mg", "O", "Zn", "O", "Zn", "O", "Zn", "O", "Zn", "O", "Zn", "O", "Zn", "O", "Zn", "O", "Zn", "O", "Zn", "O", "Zn", "O", "Zn", "O", "Zn", "O", "Zn", "O", "Zn", "O", "Zn", "O", "Mg", "O", "Zn", "O", "Zn", "O", "Zn", "O", "Zn", "O", "Zn", "O", "Zn", "O", "Zn", "O", "Mg", "O", "Zn", "O", "Mg", "O", "Zn", "O", "Mg", "O", "Zn", "O", "Zn", "O", "Zn", "O", "Zn", "O", "Mg", "O", "Zn", "O", "Zn", "O", "Mg", "O", "Zn", "O", "Zn", "O", "Zn", "O", "Mg", "O", "Zn", "O", "Mg", "O", "Zn", "O", "Zn", "O", "Mg", "O", "Mg", "O", "Zn", "O"], "positions_A": [[-0.0, 1.837, 1.328], [-0.0, 1.837, 3.28], [1.587, 0.921, 3.977], [1.58, 0.925, 0.656], [0.0, 1.837, 6.625], [0.0, 1.837, 8.588], [1.595, 0.916, 9.264], [1.59, 0.919, 5.939], [-1.584, 4.597, 1.323], [-1.589, 4.594, 3.29], [-0.0, 3.669, 3.977], [-0.0, 3.662, 0.656], [-1.592, 4.592, 6.615], [-1.591, 4.593, 8.579], [-0.0, 3.679, 9.264], [-0.0, 3.673, 5.939], [3.182, 1.829, 1.323], [3.182, 1.835, 3.29], [4.777, 0.921, 3.977], [4.784, 0.925, 0.656], [3.182, 1.838, 6.615], [3.182, 1.837, 8.579], [4.769, 0.916, 9.264], [4.774, 0.919, 5.939], [1.584, 4.597, 1.323], [1.589, 4.594, 3.29], [3.182, 3.674, 3.965], [3.182, 3.674, 0.652], [1.592, 4.592, 6.615], [1.591, 4.593, 8.579], [3.182, 3.674, 9.26], [3.182, 3.674, 5.931], [-0.0, 1.837, 11.898], [-0.0, 1.837, 13.85], [1.587, 0.921, 14.547], [1.58, 0.925, 11.226], [-1.584, 4.597, 11.893], [-1.589, 4.594, 13.861], [-0.0, 3.669, 14.547], [-0.0, 3.662, 11.226], [3.182, 1.829, 11.893], [3.182, 1.835, 13.861], [4.777, 0.921, 14.547], [4.784, 0.925, 11.226], [1.584, 4.597, 11.893], [1.589, 4.594, 13.861], [3.182, 3.674, 14.535], [3.182, 3.674, 11.223], [0.006, 1.848, 17.167], [-0.017, 1.83, 19.128], [1.585, 0.921, 19.807], [1.58, 0.912, 16.522], [0.0, 1.837, 22.445], [0.001, 1.837, 24.399], [1.592, 0.922, 25.087], [1.582, 0.925, 21.775], [-1.584, 4.588, 17.159], [-1.591, 4.591, 19.12], [0.006, 3.673, 19.811], [0.0, 3.674, 16.526], [-1.585, 4.596, 22.435], [-1.589, 4.593, 24.407], [-0.0, 3.669, 25.091], [0.004, 3.664, 21.778], [3.18, 1.838, 17.163], [3.186, 1.832, 19.138], [4.766, 0.914, 19.805], [4.788, 0.913, 16.53], [3.189, 1.827, 22.434], [3.184, 1.834, 24.403], [4.775, 0.924, 25.093], [4.789, 0.926, 21.76], [1.586, 4.585, 17.157], [1.587, 4.605, 19.117], [3.172, 3.677, 19.801], [3.184, 3.686, 16.518], [1.586, 4.604, 22.446], [1.591, 4.595, 24.414], [3.184, 3.669, 25.081], [3.18, 3.675, 21.771], [0.006, 1.848, 27.694], [-0.017, 1.83, 29.655], [1.585, 0.921, 30.334], [1.58, 0.912, 27.049], [-1.584, 4.588, 27.686], [-1.591, 4.591, 29.647], [0.006, 3.673, 30.338], [0.0, 3.674, 27.053], [3.18, 1.838, 27.69], [3.186, 1.832, 29.666], [4.766, 0.914, 30.333], [4.788, 0.913, 27.058], [1.586, 4.585, 27.684], [1.587, 4.605, 29.644], [3.172, 3.677, 30.328], [3.184, 3.686, 27.046]]}, "superlattice_after_relaxing": {"cell_A": [[6.364, 0.0, 0.0], [-3.182, 5.511, 0.0], [0.0, 0.0, 31.646]], "symbols": ["Mg", "O", "Zn", "O", "Zn", "O", "Zn", "O", "Zn", "O", "Zn", "O", "Zn", "O", "Zn", "O", "Zn", "O", "Zn", "O", "Zn", "O", "Zn", "O", "Zn", "O", "Zn", "O", "Zn", "O", "Zn", "O", "Mg", "O", "Zn", "O", "Zn", "O", "Zn", "O", "Zn", "O", "Zn", "O", "Zn", "O", "Zn", "O", "Mg", "O", "Zn", "O", "Mg", "O", "Zn", "O", "Mg", "O", "Zn", "O", "Zn", "O", "Zn", "O", "Zn", "O", "Mg", "O", "Zn", "O", "Zn", "O", "Mg", "O", "Zn", "O", "Zn", "O", "Zn", "O", "Mg", "O", "Zn", "O", "Mg", "O", "Zn", "O", "Zn", "O", "Mg", "O", "Mg", "O", "Zn", "O"], "positions_A": [[-0.002, 1.837, 1.318], [-0.0, 1.838, 3.27], [1.587, 0.922, 3.964], [1.578, 0.928, 0.65], [-0.0, 1.838, 6.616], [-0.0, 1.838, 8.586], [1.594, 0.917, 9.266], [1.59, 0.92, 5.931], [-1.584, 4.598, 1.311], [-1.59, 4.594, 3.281], [-0.0, 3.67, 3.964], [0.002, 3.661, 0.649], [-1.592, 4.593, 6.61], [-1.592, 4.593, 8.58], [-0.0, 3.679, 9.267], [-0.001, 3.674, 5.931], [3.188, 1.827, 1.311], [3.182, 1.836, 3.282], [4.777, 0.922, 3.965], [4.789, 0.929, 0.632], [3.181, 1.839, 6.61], [3.182, 1.838, 8.58], [4.769, 0.917, 9.266], [4.774, 0.92, 5.932], [1.584, 4.605, 1.314], [1.589, 4.595, 3.284], [3.182, 3.675, 3.956], [3.18, 3.676, 0.646], [1.591, 4.593, 6.61], [1.591, 4.593, 8.58], [3.182, 3.675, 9.264], [3.182, 3.675, 5.926], [-0.001, 1.837, 11.906], [-0.001, 1.837, 13.863], [1.589, 0.923, 14.564], [1.578, 0.926, 11.237], [-1.584, 4.597, 11.908], [-1.589, 4.594, 13.88], [-0.0, 3.668, 14.568], [-0.0, 3.661, 11.237], [3.182, 1.829, 11.905], [3.183, 1.834, 13.877], [4.776, 0.923, 14.569], [4.785, 0.925, 11.236], [1.583, 4.597, 11.909], [1.589, 4.594, 13.882], [3.182, 3.67, 14.556], [3.181, 3.675, 11.235], [0.006, 1.846, 17.171], [-0.019, 1.827, 19.128], [1.584, 0.921, 19.81], [1.58, 0.91, 16.528], [-0.002, 1.837, 22.444], [-0.0, 1.837, 24.394], [1.591, 0.923, 25.085], [1.578, 0.927, 21.778], [-1.583, 4.587, 17.162], [-1.591, 4.592, 19.118], [0.005, 3.671, 19.812], [0.001, 3.671, 16.532], [-1.584, 4.597, 22.435], [-1.589, 4.593, 24.406], [-0.0, 3.669, 25.09], [0.002, 3.66, 21.778], [3.182, 1.837, 17.17], [3.189, 1.83, 19.145], [4.768, 0.912, 19.807], [4.791, 0.908, 16.536], [3.19, 1.827, 22.432], [3.184, 1.835, 24.401], [4.775, 0.923, 25.091], [4.791, 0.928, 21.756], [1.586, 4.581, 17.162], [1.586, 4.607, 19.118], [3.173, 3.678, 19.801], [3.185, 3.686, 16.524], [1.585, 4.605, 22.44], [1.59, 4.595, 24.408], [3.182, 3.67, 25.081], [3.181, 3.676, 21.769], [0.006, 1.846, 27.69], [-0.02, 1.827, 29.646], [1.583, 0.921, 30.329], [1.579, 0.91, 27.048], [-1.583, 4.587, 27.683], [-1.592, 4.592, 29.638], [0.005, 3.672, 30.329], [0.001, 3.672, 27.054], [3.181, 1.837, 27.688], [3.188, 1.831, 29.663], [4.766, 0.913, 30.327], [4.79, 0.909, 27.056], [1.586, 4.582, 27.684], [1.587, 4.607, 29.639], [3.173, 3.677, 30.325], [3.184, 3.688, 27.046]]}, "run_times": ["r²SCAN+rVV10 relaxation of a strained layer in VASP, 2 runs (32 atoms): 1,561 to 1,926 s each on 16 vCPUs (AMD EPYC, Intel Xeon).", "r²SCAN and HSE06 levels of a strained layer in VASP, 2 runs (32 atoms): 2,232 to 3,457 s each on 16 vCPUs (AMD EPYC).", "r²SCAN levels of a strained layer, without and with spin–orbit coupling, in VASP, 2 runs (32 atoms): 618 to 903 s each on 16 vCPUs (AMD EPYC, Intel Xeon).", "r²SCAN relaxation of the superlattice in VASP, 2 runs (96 atoms): 1,345 to 1,720 s each on 60 vCPUs (AMD EPYC, Intel Xeon)."]}